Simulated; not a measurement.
{"formula": "Ba2Pd", "space_group": "I4_1/amd", "property": "Bader charges", "method": {"name": "r²SCAN, with Bader's analysis of the density", "program": "our DFT code", "known_error": "In our tests on over 100 crystals, our DFT code's and VASP's mean charges of an element differed by 0.01 e in the median, and by about 0.3 e at most, in perchlorates, where our DFT code's match a calculation with all the electrons."}, "notes": ["A Bader charge is not an oxidation state: in a salt it's usually smaller, and in an alloy it also counts how the atoms share the space.", "Our own script averages the atoms' charges, and gives any maximum of the density on a bond between two like atoms of a non-metal or metalloid to those atoms.", "Electrons between the atoms, as in an electride, count as an atom's unless the density has a maximum there."], "caution": "The crystal's structure or ground state is in some doubt; see the notes after the results.", "structure": {"origin_choice": 2, "cell": {"a": 6.385, "c": 13.557}, "sites": [["Ba", "8e", 0, 0.25, 0.1086], ["Pd", "4a", 0, 0.75, 0.125]], "relaxed_in": "r²SCAN", "starting_structure": "a calculated one from the Alexandria database"}, "values": {"mean_charges_e": {"Ba": 0.86, "Pd": -1.64}, "mean_basin_volumes_Å3": {"Ba": 45.0, "Pd": 44.9}, "electrons_outside_the_atoms_per_formula_unit": 0.09}, "ground_state": {"method": "r²SCAN", "program": "our DFT code", "energy_above_hull_meV_per_atom": 20, "magnetic_order": "none"}, "notes_on_the_results": {"notes": ["The density has maxima away from the nuclei, whose 0.09 electrons per formula unit belong to no atom.", "The basins leave out 2% of the cell, where the density is under 0.001 electrons per bohr³ or belongs to no atom.", "The remaining notes are on the crystal's structure and ground state.", "The crystal lies 20 meV per atom above another structure of this formula, one from OQMD in space group R3m."]}, "run_times": {"this_property": ["Our DFT code, r²SCAN single point with Bader charges (6 atoms, 392 k-points, spin-polarised): 2.8 min on 4 vCPUs (Intel Xeon)."]}}